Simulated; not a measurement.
{"formula": "MgIn2O4", "space_group": "Cm", "property": "Bader charges", "method": {"name": "r²SCAN, with Bader's analysis of the density", "program": "our DFT code", "known_error": "In our tests on over 100 crystals, our DFT code's and VASP's mean charges of an element differed by 0.01 e in the median, and by about 0.3 e at most, in perchlorates, where our DFT code's match a calculation with all the electrons."}, "notes": ["Sites are numbered by element in the order of the structure's list, and are given only where an element's atoms differ by 0.05 e or more.", "A Bader charge is not an oxidation state: in a salt it's usually smaller, and in an alloy it also counts how the atoms share the space.", "Our own script averages the atoms' charges, and gives any maximum of the density on a bond between two like atoms of a non-metal or metalloid to those atoms.", "The remaining notes are on the crystal's structure and ground state.", "The gap of an oxide of Zn, Cd, In or tetravalent Sn in r²SCAN is often half the real one."], "structure": {"cell": {"a": 10.82, "b": 6.356, "c": 25.833, "beta": 98.26}, "sites": [["Mg", "2a", 0, 0, 0], ["Mg", "2a", 0.002, 0, 0.4984], ["Mg", "2a", 0.0722, 0, 0.7251], ["Mg", "2a", 0.1995, 0, 0.5983], ["Mg", "2a", 0.2004, 0, 0.0998], ["Mg", "2a", 0.4008, 0, 0.1996], ["Mg", "2a", 0.6013, 0, 0.2993], ["Mg", "2a", 0.5995, 0, 0.8013], ["Mg", "2a", 0.8017, 0, 0.399], ["Mg", "2a", 0.7997, 0, 0.9007], ["In", "2a", 0.1275, 0, 0.8735], ["In", "2a", 0.2729, 0, 0.3254], ["In", "2a", 0.3309, 0, 0.4736], ["In", "2a", 0.4019, 0, 0.7017], ["In", "2a", 0.4711, 0, 0.9265], ["In", "2a", 0.5287, 0, 0.0736], ["In", "2a", 0.6737, 0, 0.5247], ["In", "2a", 0.7327, 0, 0.6757], ["In", "2a", 0.8719, 0, 0.1257], ["In", "2a", 0.9296, 0, 0.2732], ["In", "4b", 0.0518, 0.25, 0.399], ["In", "4b", 0.1508, 0.2501, 0.1995], ["In", "4b", 0.2497, 0.2496, 1], ["In", "4b", 0.3491, 0.2505, 0.8009], ["In", "4b", 0.4545, 0.2544, 0.5988], ["O", "2a", 0.052, 0, 0.6454], ["O", "2a", 0.0634, 0, 0.1503], ["O", "2a", 0.1395, 0, 0.4487], ["O", "2a", 0.1483, 0, 0.9551], ["O", "2a", 0.2525, 0, 0.2443], ["O", "2a", 0.2565, 0, 0.7516], ["O", "2a", 0.3372, 0, 0.0496], ["O", "2a", 0.3528, 0, 0.5552], ["O", "2a", 0.451, 0, 0.8453], ["O", "2a", 0.4645, 0, 0.3498], ["O", "2a", 0.5421, 0, 0.6475], ["O", "2a", 0.5492, 0, 0.155], ["O", "2a", 0.6535, 0, 0.4437], ["O", "2a", 0.6625, 0, 0.9509], ["O", "2a", 0.7382, 0, 0.2491], ["O", "2a", 0.7463, 0, 0.7557], ["O", "2a", 0.8514, 0, 0.0447], ["O", "2a", 0.865, 0, 0.5488], ["O", "2a", 0.9357, 0, 0.8505], ["O", "2a", 0.9502, 0, 0.3545], ["O", "4b", 0.0055, 0.2743, 0.2482], ["O", "4b", 0.0986, 0.2253, 0.5499], ["O", "4b", 0.1045, 0.2256, 0.0487], ["O", "4b", 0.1974, 0.2742, 0.3508], ["O", "4b", 0.2041, 0.2753, 0.8495], ["O", "4b", 0.2965, 0.2259, 0.1513], ["O", "4b", 0.3042, 0.2287, 0.6462], ["O", "4b", 0.3957, 0.274, 0.9519], ["O", "4b", 0.4064, 0.2737, 0.4477], ["O", "4b", 0.4963, 0.2367, 0.7521]], "relaxed_in": "r²SCAN", "starting_structure": "a calculated one from the Materials Project"}, "values": {"mean_charges_e": {"Mg": 1.76, "In": 1.91, "O": -1.39}, "charges_of_unlike_sites_e": {"In1": 1.87, "In2": 1.86, "In3": 1.86, "In4": 1.93, "In5": 1.86, "In6": 1.86, "In7": 1.87, "In8": 1.88, "In9": 1.86, "In10": 1.86, "In11": 1.94, "In12": 1.94, "In13": 1.94, "In14": 1.93, "In15": 1.94, "O1": -1.47, "O2": -1.36, "O3": -1.36, "O4": -1.37, "O5": -1.36, "O6": -1.4, "O7": -1.36, "O8": -1.36, "O9": -1.37, "O10": -1.36, "O11": -1.31, "O12": -1.36, "O13": -1.36, "O14": -1.36, "O15": -1.36, "O16": -1.36, "O17": -1.36, "O18": -1.36, "O19": -1.36, "O20": -1.36, "O21": -1.42, "O22": -1.42, "O23": -1.42, "O24": -1.42, "O25": -1.42, "O26": -1.42, "O27": -1.36, "O28": -1.42, "O29": -1.42, "O30": -1.47}, "mean_basin_volumes_Å3": {"Mg": 4.8, "In": 12.9, "O": 14.3}}, "ground_state": {"method": "r²SCAN", "program": "our DFT code", "energy_above_hull_meV_per_atom": 35, "magnetic_order": "none"}, "run_times": {"this_property": ["Our DFT code, r²SCAN single point with Bader charges (70 atoms, 48 k-points): 74 s on 16 vCPUs (AMD EPYC)."]}}